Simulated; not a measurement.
{"formula": "HfCo6Ga5", "space_group": "Cmmm", "property": "plasma frequency and Fermi velocity", "method": {"name": "r²SCAN", "program": "The DFT code and BoltzTraP2 26.3.1", "known_error": "In our tests on 28 metals, its plasma frequencies missed the measured ones by 13% in the median and were mostly too high, most of all in the magnets Fe and FeSn, at 1.7 and 2.6 times the measured."}, "notes": ["BoltzTraP2 interpolated the bands from 240 irreducible k-points. The sums over the Fermi surface are at 300 K, without spin–orbit coupling. The plasma frequency is Drude's, unscreened. All electrons are taken to have one mean free path λ, which isn't calculated. Correlations that make electrons heavier are left out.", "These are the figures of the magnetic order that is given, and can change much with that order.", "The remaining notes are on the crystal's structure and ground state.", "r²SCAN puts the magnetic metals Cr, Fe and Co too low in energy beside many of their compounds, so one that has been made can seem unstable, most of all where that element is among its competing phases.", "r²SCAN can give a metal moments that are too large, or that the real one lacks, and can choose the wrong order."], "structure": {"cell": {"a": 4.155, "b": 12.476, "c": 5.714}, "sites": [["Hf", "2a", 0, 0, 0], ["Co", "4l", 0, 0.5, 0.2647], ["Co", "8n", 0, 0.1707, 0.2562], ["Ga", "2d", 0, 0, 0.5], ["Ga", "4i", 0, 0.3345, 0], ["Ga", "4j", 0, 0.3344, 0.5]], "relaxed_in": "r²SCAN", "starting_structure": "a calculated one from the Alexandria database"}, "values": {"plasma_frequency_eV": 3.78, "rms_fermi_velocity_1e5_m_per_s": 4.92, "resistivity_times_mean_free_path_1e-16_ohm_m2": 17.5, "lowest_plasma_frequency_eV": 2.13, "highest_plasma_frequency_eV": 4.57, "resistivity_times_mean_free_path_along_best_axis_1e-16_ohm_m2": 12.0, "resistivity_times_mean_free_path_along_worst_axis_1e-16_ohm_m2": 48.8}, "ground_state": {"method": "r²SCAN", "program": "dft", "energy_above_hull_meV_per_atom": 22, "magnetic_order": "antiferromagnetic"}, "notes_on_the_results": {"notes": ["The plasma frequency is 4.57 eV along a, 4.18 along b and 2.13 along c, with a root mean square of 3.78. On their own k-mesh, these sums have 0.28 states per eV and atom at the Fermi level.", "The resistivity times λ is 12.0 × 10⁻¹⁶ Ω m² along a, 14.9 along b and 48.8 along c, with a harmonic mean of 17.5."]}, "run_times": {"this_property": ["r²SCAN single point with band energies, 3 runs (12 atoms, 576 k-points, spin-polarised): from 41 s (bands at 99 k-points) to 71 s (bands at 320 k-points) on 16 vCPUs (AMD EPYC), summing to 2.9 min.", "BoltzTraP2, band interpolation and Boltzmann transport, 2 runs (12 atoms, 10 bands): 5 s (99 irreducible k-points) and 5 s (240 irreducible k-points) on 4 vCPUs (Intel Xeon).", "Together these used 47 vCPU-minutes."]}}